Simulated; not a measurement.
{"formula": "Ag3SbS3", "space_group": "P2_1/c", "property": "lattice thermal conductivity", "of": {"temperature_K": 600}, "method": {"name": "the phonons' Boltzmann equation with three-phonon, four-phonon and isotope scattering, and wave-like tunnelling between branches, on forces from r²SCAN", "program": "The DFT code, phono3py 4.13 and FourPhonon 1.3, with our own scripts for the force constants", "known_error": "In our tests near 300 K, some in PBEsol, crystals that were too anharmonic for this method or had imaginary modes came out at 0.3 to 4 times the measured value."}, "notes": ["An element's sites are numbered in the order in which the structure lists them.", "Wavevectors q are in the reciprocal axes of the conventional cell.", "The values leave out spin–orbit coupling.", "The remaining notes are on the crystal's structure and ground state.", "r²SCAN puts Cu's and Ag's filled d levels too high, so such a compound's gap is typically 0.6 to 1.1 eV too narrow, and can close."], "caution": "Some of these results are doubtful; see the notes after them.", "structure": {"cell": {"a": 6.91, "b": 16.024, "c": 6.275, "beta": 116.4}, "sites": [["Ag", "4e", 0.0161, 0.2428, 0.3038], ["Ag", "4e", 0.0959, 0.5999, 0.5344], ["Ag", "4e", 0.424, 0.1888, 0.202], ["Sb", "4e", 0.3018, 0.0527, 0.6727], ["S", "4e", 0.0367, 0.6359, 0.9487], ["S", "4e", 0.2752, 0.0556, 0.2651], ["S", "4e", 0.4517, 0.6689, 0.6355]], "relaxed_in": "r²SCAN", "starting_structure": "a measured one from the Crystallography Open Database"}, "values": {"conductivity_W_per_m_K": null}, "ground_state": {"method": "r²SCAN", "program": "dft", "energy_above_hull_meV_per_atom": 0, "magnetic_order": "none"}, "notes_on_the_results": {"notes": ["The conductivity isn't settled, since in displacements as large as thermal motion's at 600 K the cubic forces are 34.0% of the harmonic ones, and we trust force constants of the lattice at rest only up to 30%. The fitted force constants give no imaginary phonon.", "Its phonons' widths are on average 38.0% of their frequencies, counting none as over 100%, where we trust this perturbation theory only up to 8%. Without four-phonon scattering, whose calculated rates are unsure once they are so high, the mean width would be 14.7%. The solution itself came to 0.29 W/(m K), as a mean over directions. That and the figures below may be far off, and count as no values. In our tests, crystals that were too anharmonic mostly came out at 0.4 to 0.9 times their measured conductivities, but CuI at 4 times. The force constants were fitted to the forces in 70 randomly displaced supercells, with Born charges found by perturbation theory with r²SCAN.", "By direction, the solution came to 0.28 W/(m K) along a, 0.33 along b and 0.26 along c, and its principal values are 0.26, 0.28 and 0.33. The lowest lies 6° from c.", "The heat capacity is 1.84 MJ/(m³ K). In displacements as large as classical thermal motion's, the cubic forces are 34% of the harmonic ones. The strongest bonds set that figure, which says little of a loosely held atom. Over all the modes, most of which carry little heat, the phonons' widths are on average 38.0% of their frequencies, and would be 14.7% without four-phonon scattering. Four-phonon collisions make 47% of the scattering of those that carry the heat.", "Half of the heat is carried by phonons below 31 cm⁻¹, and nine tenths below 274, in a spectrum that reaches 342 and whose widest gap runs from 130 to 171. Half is carried by free paths of over 0.30 nm, in modes that hold 1.7% of the heat capacity. Half is carried by phonons that are faster than 0.84 km/s, and half by those that live longer than 0.42 ps. These medians follow whichever modes still carry the heat, so more scattering can raise them.", "By frequency, in steps of 50 cm⁻¹ from zero, the shares of the heat are 56, 12, 9, 4, 6, 5 and 8%. By branch, counted from the lowest at each wavevector, the first 6 carry 27, 14, 7, 1, 1 and 0%, and the other 78 together 50%.", "These are the 8 modes with the largest shares of the heat on this mesh of 189 wavevectors, each with its number of equivalent wavevectors, its frequency, speed and lifetime, and their joint share: branch 1 at q = (1/7, 0, 0), ×2, 9 cm⁻¹, 1.4 km/s, 6.8 ps, 4.9%; branch 1 at q = (1/7, 0, −1/9), ×2, 9 cm⁻¹, 1.4 km/s, 4.7 ps, 3.7%; branch 3 at q = (1/7, 0, 0), ×2, 19 cm⁻¹, 2.0 km/s, 2.2 ps, 3.4%; branch 1 at q = (1/7, 1/3, −1/9), ×4, 11 cm⁻¹, 1.1 km/s, 4.8 ps, 3.4%; branch 1 at q = (0, 1/3, 0), ×2, 9 cm⁻¹, 1.2 km/s, 5.9 ps, 3.3%; branch 2 at q = (1/7, 1/3, 0), ×4, 14 cm⁻¹, 1.2 km/s, 2.7 ps, 2.3%; branch 2 at q = (0, 0, 1/9), ×2, 10 cm⁻¹, 1.4 km/s, 3.0 ps, 2.1%; branch 1 at q = (1/7, 1/3, 0), ×4, 13 cm⁻¹, 1.1 km/s, 2.5 ps, 2.1%. The modes nearest Γ also stand for the longer waves that the mesh misses, so their shares, and those of the lowest frequencies, depend on the mesh. The four-phonon rates are sampled at random, so the lifetime and share of a mode that is scattered mostly that way can be far off.", "It would be 16% higher without four-phonon scattering, the same with one isotope of each element, and the same by relaxation times, which treat every collision as resisting the flow. Tunnelling between modes gives 88% of it, or 0.26 W/(m K), which is left out of the shares of the heat above. In grains of 100 nm, whose walls scatter every phonon, it is 0.29 W/(m K), or 100% as much. That includes 0.26 W/(m K) of tunnelling, which was calculated again with the walls' scattering added to the modes' widths. Of the heat in those grains, tunnelling aside, half is carried below 38 cm⁻¹ and nine tenths below 276, and the lowest three branches carry 46%. With tunnelling, the conductivity within such a grain is 0.28 W/(m K) along a, 0.33 along b and 0.26 along c. Tunnelling isn't calculated again for the mean values without four-phonon scattering and with one isotope of each element, but is held at 0.26 W/(m K).", "By the fitted force constants, the lowest optical mode at Γ is 19 cm⁻¹, moving the atoms mostly along a, with 55% of its kinetic energy on Ag (29% on Ag2 and 16% on Ag3), 27% on Sb and 18% on S; and the lowest mode of the waves that double the cell, at q = (0, 1/2, 0), is 12 cm⁻¹, with 59% of its kinetic energy on Ag (20% on Ag2 and 19% on Ag3), 23% on Sb and 18% on S. Under 40 cm⁻¹ the fit can be off by tens of cm⁻¹, and can hide a weak instability. A mode can be low because its atoms are heavy, so these shares needn't show which atom is held most loosely.", "At 600 K its phonons are strongly damped. Heat then also shifts their frequencies, which is left out, and can change the value by a third or more.", "A separate calculation of its harmonic spectrum, by frozen waves, found no imaginary mode at its own wavevectors."]}, "run_times": {"this_property": ["Drawing of randomly displaced supercells: 5 s on 4 vCPUs (Intel Xeon).", "r²SCAN single point, 74 runs: from 11 s (84 atoms, 3 k-points) to 89 s (140 atoms, 2×2×2 k-mesh) on 16 vCPUs, summing to 35 min.", "r²SCAN DFPT permittivity and Born charges with their ground state (28 atoms, 24 k-points, further k-points of its own for the field's response): 4.0 min on 16 vCPUs (AMD EPYC).", "phono3py and FourPhonon, phonon Boltzmann transport with three-phonon scattering and randomly sampled four-phonon processes, after a fit of force constants to given forces (28 atoms, 189 three-phonon q-points): 7.7 min on 16 vCPUs (Intel Xeon).", "Together these used 12 vCPU-hours."]}}